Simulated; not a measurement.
{"formula": "Ti2Fe2Co2InAl", "space_group": "P-4m2", "property": "altermagnetism and spin splitting", "method": {"name": "r²SCAN", "program": "The DFT code and BoltzTraP2 26.3.1", "known_error": "Its classing of a given order agreed with a second analysis for all 137 antiferromagnets in our tests, and r²SCAN overstated the largest splitting by 40% in the one metal that we set against photoemission (Yang et al., arXiv:2405.12575)."}, "notes": ["In the calculated order, spins are opposed in all of the Co–Fe pairs at 2.79 Å and in none at 3.02 Å. The real crystal's pattern can be another.", "The remaining notes are on the crystal's structure and ground state.", "r²SCAN puts the magnetic metals Cr, Fe and Co too low in energy beside many of their compounds, so one that has been made can seem unstable, most of all where that element is among its competing phases.", "r²SCAN can give a metal moments that are too large, or that the real one lacks, and can choose the wrong order."], "values": {"is_altermagnet": true, "largest_spin_moment_within_a_sphere_μB": 2.16, "wave_type": "d", "mean_splitting_in_the_top_1_eV_of_filled_states_eV": 0.087, "mean_splitting_in_the_bottom_1_eV_of_empty_states_eV": 0.066, "largest_splitting_in_those_filled_states_eV": 0.444, "largest_spin_polarisation_of_a_current_percent": 33, "is_clearly_below_other_sorts_of_order": null, "best_other_order_less_best_altermagnet_meV_per_magnetic_atom": 9.6}, "structure": {"cell": {"a": 4.275, "c": 5.888}, "sites": [["Ti", "1a", 0, 0, 0], ["Ti", "1c", 0.5, 0.5, 0.5], ["Fe", "2g", 0, 0.5, 0.2616], ["Co", "2g", 0, 0.5, 0.735], ["In", "1b", 0.5, 0.5, 0], ["Al", "1d", 0, 0, 0.5]], "relaxed_in": "r²SCAN", "starting_structure": "a calculated one from the Open Quantum Materials Database"}, "ground_state": {"method": "r²SCAN", "program": "dft", "energy_above_hull_meV_per_atom": 140, "magnetic_order": "antiferromagnetic"}, "notes_on_the_results": {"notes": ["It is an altermagnet, of d-wave type. No translation or inversion takes one spin's atoms to the other's, but a fourfold rotoinversion does. So the two spins' bands are split, with a sign that changes across two surfaces through Γ. Of the orders that were searched, the best that isn't an altermagnet lies 9.6 meV per Fe or Co atom higher. An order that alternates from cell to cell is no altermagnet. For each of the 5 distinct ways to double the cell, the one that is most like this order was also run, with no atom moved from this order's own relaxed structure. The lowest of those, which alternates across the (001) planes, lies 51 meV per Fe or Co atom higher. The energy that is given for the best other order counts the lowest of the doubled cells too.", "The splittings leave out spin–orbit coupling, and are between each band and the same band of the other spin at its k-point. A mean splitting is over a mesh of 1,009 k-points that is skewed to keep off the planes where symmetry allows no splitting. The largest splitting found in the top 1 eV of the filled states is 0.44 eV, between −0.22 and +0.23 eV from the Fermi level, at a point near k = (0.18, 0, 0.12). Bands are paired in order of energy, which understates a splitting where they cross. By BoltzTraP2, at 300 K and with one relaxation time for both spins, a current is polarised by up to 33%, one way along [0 1 0] and the other way along [1 0 0]. Here k is in the reciprocal axes of the conventional cell."]}, "run_times": {"this_property": ["r²SCAN single point with band energies (8 atoms, 864 k-points, bands at 504 k-points, spin-polarised): 33 s on 16 vCPUs (AMD EPYC).", "BoltzTraP2, band interpolation and Boltzmann transport for one spin (8 atoms, 5 bands, 324 irreducible k-points): 3 s on 16 vCPUs (AMD EPYC).", "r²SCAN single point, 2 runs (spin-polarised): 37 s (8 atoms, 432 k-points) and 50 s (16 atoms, 216 k-points) on 4 vCPUs (AMD EPYC).", "r²SCAN single point, 4 runs (16 atoms, spin-polarised): from 25 s to 46 s (both of those: 216 k-points) on 16 vCPUs (AMD EPYC), summing to 2.4 min.", "Together these used 54 vCPU-minutes."]}}